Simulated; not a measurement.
{"formula": "SrPdPtGa2", "space_group": "P4/nmm", "property": "orbital make-up of the electronic states", "method": {"name": "r²SCAN, with Löwdin's projections of the states", "program": "our DFT code", "known_error": "In our tests on 61 crystals, our DFT code and VASP agreed within 0.05 eV on a centre and 1 point on a share nine times in ten, but another choice of orbitals often changes a share by 10 to 60% of itself, and typically moves a centre by 0.1 eV, or by 0.3 for an early metal's d and 0.7 for a metal's p."}, "notes": ["Our DFT code projects the states on free atoms' orbitals, made orthogonal by Löwdin's method, and our own script averages over energy, so counts and shares are approximate.", "A shell's centre is the mean energy of the middle 80% of its filled states, over all its element's atoms, and its marks are the means around their 10% and 90% points. Its count includes its share of the bonds, so a formally empty shell has one too.", "Energies are from the Fermi level, and states are counted down to −12 eV, or −17 for Ga 4s and Ga 4p. A shell may have gaps between its marks, so its centre is a mean and needn't be a level. Weight in a distant band can pull a mark far out, and the centre too.", "Densities of states are of both spins, and are converged to about 5%, except beside narrow peaks and in dips. Those at the Fermi level are averaged over about 0.1 eV, so beside a steep edge they take in its tail.", "The rest of the states lies in shells that aren't named, such as most elements' outer s, or in no orbital, as between the atoms. Most metals' empty p shells aren't projected on, so their neighbours' counts and shares take in part of that weight.", "The empty d shell of Sr is projected on for the shares, and not for the counts.", "The d shell of Sr is wide enough to take in part of the neighbours' states, so its weight at the Fermi level can be too high.", "These states are calculated without spin–orbit coupling, which would split Pt 5d."], "values": {"filled_shells": {"Pd 4d": {"electrons_per_atom": 9.4, "centre_eV": -3.35, "lower_mark_eV": -4.7, "upper_mark_eV": -2.3}, "Pt 5d": {"electrons_per_atom": 9.1, "centre_eV": -3.53, "lower_mark_eV": -5.0, "upper_mark_eV": -2.3}, "Ga 4s": {"electrons_per_atom": 1.3, "centre_eV": -6.57, "lower_mark_eV": -8.6, "upper_mark_eV": -1.5}, "Ga 4p": {"electrons_per_atom": 2.2, "centre_eV": -3.03, "lower_mark_eV": -6.1, "upper_mark_eV": -0.4}}, "states_at_the_fermi_level_per_eV_per_atom": 0.46, "mean_states_per_eV_per_atom_in_ranges_from_the_fermi_level": {"−1.5 to 0 eV": 0.37, "−0.3 to 0 eV": 0.49, "0 to 0.3 eV": 0.47, "0 to 1.5 eV": 0.43}, "shares_at_the_fermi_level_percent": {"Ga 4p": 44, "Sr 4d": 17, "Pd 4d": 13, "Pt 5d": 11, "Ga 4s": 6, "the rest": 9}, "states_at_the_fermi_level_per_eV_per_atom_of_its_element": {"Sr 4d": 0.4, "Pd 4d": 0.29, "Pt 5d": 0.25, "Ga 4s": 0.074, "Ga 4p": 0.51}}, "structure": {"origin_choice": 2, "cell": {"a": 4.446, "c": 10.026}, "sites": [["Sr", "2c", 0.25, 0.25, 0.2473], ["Pd", "2a", 0.75, 0.25, 0], ["Pt", "2c", 0.25, 0.25, 0.6279], ["Ga", "2b", 0.75, 0.25, 0.5], ["Ga", "2c", 0.25, 0.25, 0.8788]], "relaxed_in": "r²SCAN", "starting_structure": "a calculated one from the Open Quantum Materials Database"}, "ground_state": {"method": "r²SCAN", "program": "our DFT code", "energy_above_hull_meV_per_atom": 0, "magnetic_order": "none"}, "notes_on_the_results": {"notes": ["Within 1.5 eV of the Fermi level the density of states, per eV and atom and averaged over about 0.1 eV, is highest (0.50) at +0.65 eV. Within 1.5 eV of the Fermi level it is lowest (0.23) at the lower end of that range."]}, "run_times": {"this_property": ["Our DFT code, r²SCAN single point with density of states, 2 runs (10 atoms, 256 k-points, 1,575-point k-mesh for the density of states): 20 to 25 s each on 16 vCPUs (AMD EPYC).", "Of these, the runs added for the analysis of the shells (methods run: r²SCAN) used 6.7 vCPU-minutes.", "Of these, the runs added for the analysis of the Fermi level (methods run: r²SCAN) used 5.3 vCPU-minutes.", "A calculation may also rest on runs that weren't added for it."]}}